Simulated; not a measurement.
{"formula": "Ag6Br5Cl", "space_group": "P3m1", "property": "spin–orbit splittings at the band edges", "method": {"name": "r²SCAN with spin–orbit coupling", "program": "dft", "known_error": "In our tests on 11 semiconductors with no atom heavier than tellurium, r²SCAN's split-off energies were typically 5% under the measured ones (in Carrier and Wei, arXiv:cond-mat/0403409), while its gaps are usually too narrow, and its spin splittings have had only one test against measurement (Sakano et al., arXiv:1205.3005)."}, "notes": ["The bands, and so the gap, were made self-consistent with spin–orbit coupling, with no atom moved.", "The remaining notes are on the crystal's structure and ground state.", "r²SCAN+rVV10 puts Cu's and Ag's filled d levels too high, so such a compound's gap is typically 1 to 2 eV too narrow, and can close."], "caution": "The crystal's structure or ground state is in some doubt; see the notes after the results.", "structure": {"cell": {"a": 4.306, "c": 19.856}, "sites": [["Ag", "1a", 0, 0, 0], ["Ag", "1a", 0, 0, 0.3166], ["Ag", "1a", 0, 0, 0.6553], ["Ag", "1b", "1/3", "2/3", 0.5716], ["Ag", "1b", "1/3", "2/3", 0.9082], ["Ag", "1c", "2/3", "1/3", 0.2327], ["Br", "1a", 0, 0, 0.1768], ["Br", "1a", 0, 0, 0.5155], ["Br", "1a", 0, 0, 0.8567], ["Br", "1b", "1/3", "2/3", 0.7112], ["Br", "1c", "2/3", "1/3", 0.3723], ["Cl", "1b", "1/3", "2/3", 0.0417]], "relaxed_in": "r²SCAN+rVV10", "starting_structure": "a calculated one, made by putting other elements into a structure from the Materials Project or the Crystallography Open Database and relaxing it with the learned potential PET-OMat"}, "values": {"r²SCAN_gap_without_the_coupling_eV": 1.54, "r²SCAN_gap_with_the_coupling_eV": 1.47, "valence_top_at": "Γ", "conduction_bottom_at": "Γ", "valence_spin_splitting_meV": 0, "valence_spin_splitting_coefficient_α_eV_Å": "under 0.05", "conduction_spin_splitting_meV": 0, "conduction_spin_splitting_coefficient_α_eV_Å": "under 0.05"}, "ground_state": {"method": "r²SCAN+rVV10", "program": "dft", "energy_above_hull_meV_per_atom": 77, "magnetic_order": "none"}, "notes_on_the_results": {"notes": ["Without the coupling, neither edge is a threefold level that lies clear of the other bands, so no split-off energy is given.", "Spins at the valence edge: the band's two branches lie within 1 meV of each other. Near Γ they have no splitting that is linear in k, or one with a coefficient under 0.05 eV Å.", "Spins at the conduction edge: the band's two branches lie within 1 meV of each other. Near Γ they have no splitting that is linear in k, or one with a coefficient under 0.05 eV Å. The fit gives about 0.021, which is too small to be resolved here.", "The remaining notes are on the crystal's structure and ground state.", "The crystal's relaxation moved far from the starting structure.", "Another structure of this formula, one from Alexandria in space group C2/m, lies 76 meV per atom below the crystal."]}, "run_times": {"this_property": ["r²SCAN single point, 2 runs (12 atoms): 16 s (36 k-points) and 44 s (162 k-points) on 4 vCPUs (Intel Xeon).", "r²SCAN single point with band energies, 2 runs (12 atoms, 36 k-points): 19 s (bands at 6 k-points) and 49 s (bands at 50 k-points) on 4 vCPUs (Intel Xeon).", "r²SCAN+SOC single point with band energies (12 atoms, 36 k-points, with a search for the band edges over many further k-points): 47 s on 16 vCPUs (Intel Xeon).", "Together these used 21 vCPU-minutes."]}}